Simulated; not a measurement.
{"film": "amorphous In–Ga–Zn oxide (In:Ga:Zn = 1:4:1)", "defect": "an oxygen vacancy", "method": "Plane-wave PAW DFT in VASP 6.6.1, with the potentials In_d, Ga_d_GW, Zn, O and H, at 450 eV, in a periodic amorphous cell of about 72 metal atoms, made self-consistent at the one k-point (¼, ¼, ¼). Each run begins with a rough one in PBEsol, which in a charged cell gives a BRMIX warning, as it starts from neutral atoms. Every run is a single point at a structure that r²SCAN relaxed in our DFT code, in a cell that a learned potential had quenched. A defect's structure is a minimum from a search about one site. It needn't be the lowest there, nor its charge the stable one. The cell has one defect for about 100 O, and a uniform background cancels any charge. Its O are matched to the perfect film's by the least movement, which also names any vacant site, and a distance from the defect is from the nearest of that site and its H. r²SCAN and LAK are meta-GGAs, and HSE06 is a screened hybrid. A quadrupole coupling, as NMR sees it, is C_Q = eQV_zz/h, where V_zz is the largest principal value in size of the electric field gradient at the nucleus, with the atoms at rest and no spin. η is that tensor's asymmetry, from 0 to 1, and near 1 the sign of C_Q means little. Q is 2.85783 for ²H, −25.58 for ¹⁷O, 772 for ¹¹⁵In, 107 for ⁷¹Ga and 122 for ⁶⁷Zn, in mb (Pyykkö, Mol. Phys. 116, 1328, 2018), the last good to 8%. The cores are frozen, so their polarisation is left out. The atoms described are any H, any hydroxyl's O, the nearest metal to any H on metal and, where electrons are trapped, the nearby metal or pair of metals whose spheres gain most s electrons in r²SCAN. Beside an H, those must also match the metals that hold the electrons in our DFT code. If that leaves no O or no metal, the most changed one is added, which is that within 4 Å whose 1s level the defect moves most, up or down. In, Ga and Zn count as bonded to O within 2.65, 2.35 and 2.5 Å, and to H within 2.45, 2.2 and 2.25, and H to O within 1.3.", "film's_making": "The film is modelled by 8 cubic, periodic and stoichiometric cells of 174 atoms, with no surface and no hydrogen of their own. A learned potential cooled each from a melt, at 10 K/ps from 1,900 to 700 K, at no pressure. r²SCAN relaxed the cells to zero pressure, though a cube keeps a shear stress of about 1 GPa, and aged them: it put a vacancy (neutral, and +2) or a proton at each O, or a hydride beside each metal atom, relaxed, undid that and relaxed again, and kept any form that was over 0.04 eV lower with no O–O or metal–metal bond. A wider search can still find lower ones. A sputtered or ALD film isn't made so, and its structure may differ.", "known_errors": "Against PySCF's r²SCAN with all electrons in 11 small molecules, the gradients at In, Ga and Zn were on average 10 to 12% too small with the usual potentials, and 2 to 4% with semicore ones, which free the next s and p shells. With either they were about 4% too small at O, and 3% too large at H. In four cells of amorphous InGaZnO₄, semicore potentials raised In's by 10%, Ga's by 9% and Zn's by 4%. No value here is corrected for that. In five defects' cells with the usual potentials, a cutoff of 600 eV or four k-points moved an element's in r²SCAN by under 1% on average. No larger cell was tried, and no second code has repeated a film.", "lab_check": "Against seven measured couplings of Zn, Ga and O in crystalline oxides and hydroxides, r²SCAN's median miss was 20%, which misses our bar of 15%, LAK's 20% and HSE06's 18%. r²SCAN's were 20 to 26% too small at three Ga, 43% at the one Zn, and up to 17% too large at three O. With semicore potentials, which we tried afterwards, its median miss was 18%. We found none at In or H, or in a film.", "series": "Quadrupole couplings: oxygen vacancies in amorphous In–Ga–Zn oxide (In:Ga:Zn = 1:4:1)", "cell": {"name": "cell 6, site 136", "atoms_with_no_defect": "In12 Ga48 Zn12 O102", "side_Å": 13.08, "film's_density_g/cm³": 5.53}, "charge": "+2", "metals_about_the_vacant_site_in_the_perfect_film": "Ga2Zn", "atoms_within_4_Å_of_the_defect_or_described_below,_by_their_numbers_in_this_cell,_xyz_in_Å": "the vacant site: 0.00 0.00 0.00; O 86: -0.18 0.39 1.36; Zn 66: 0.97 1.67 0.47; Ga 57: 0.28 -1.36 1.81; O 102: 1.82 1.27 -1.31; Ga 23: 1.27 -0.18 -2.28; O 95: -0.42 -0.11 -2.99; In 10: -2.10 1.51 1.59; O 112: 1.88 -2.18 1.15; O 115: 1.06 -2.08 -2.10; O 85: -1.04 -2.59 1.56; O 160: -2.49 2.44 -0.30; O 94: -3.24 -0.16 1.51; O 158: 0.49 3.55 0.20; O 137: 2.45 2.21 1.64; Ga 35: -0.57 -1.96 -3.14; O 103: 3.82 -0.30 0.38; Zn 71: -2.87 -2.06 1.56; O 104: 0.70 -1.50 3.63", "about_this_form": ["The perfect film here is a lower form of the cell, to which the search for this defect led.", "The film doesn't go back once this defect is undone, so its changes include a lasting rearrangement."], "nuclei": [{"nucleus": "¹⁷O of atom 86", "is": "the most changed O within 4 Å", "neighbours_(and_how_many_O_each_metal_has)": "Ga at 1.87 Å (4 O), Zn at 1.93 Å (4 O), In at 2.23 Å (6 O)", "from_the_defect_Å": 1.43, "in_the_perfect_film": "Ga at 1.84 Å (4 O), In at 2.05 Å (5 O), Zn at 2.06 Å (5 O)", "moved_from_there_Å": 1.26, "in_the_perfect_film_in_r²SCAN": {"C_Q_MHz": 4.17, "η": 0.48}, "C_Q_MHz": {"r²SCAN": 5.43, "LAK": 4.98, "HSE06": 5.66}, "η": {"r²SCAN": 0.75, "LAK": 0.78, "HSE06": 0.76}}, {"nucleus": "⁷¹Ga of atom 57", "is": "the most changed metal within 4 Å", "neighbours": "O at 1.82, 1.86, 1.87 and 1.91 Å; nearest metal In at 3.16 Å", "from_the_defect_Å": 2.28, "in_the_perfect_film": "O at 1.80, 1.84, 1.86 and 1.87 Å; nearest metal Zn at 2.90 Å", "moved_from_there_Å": 0.6, "in_the_perfect_film_in_r²SCAN": {"C_Q_MHz": -18.7, "η": 0.25}, "C_Q_MHz": {"r²SCAN": 10.9, "LAK": 11.0, "HSE06": 11.6}, "η": {"r²SCAN": 0.26, "LAK": 0.27, "HSE06": 0.3}}], "other_atoms_within_4_Å": {"columns": "the atom (and its neighbours), its distance from the defect in Å, C_Q in MHz in the perfect film in r²SCAN, the same here in r²SCAN, LAK and HSE06, and η here in r²SCAN", "rows": ["Zn 66 (4 O, was 5 O) 1.99 24.8 -15.5 -15.6 -16.1 0.46", "O 102 (Ga2Zn, was InGa2) 2.58 5.22 5.43 5.07 5.62 0.40", "Ga 23 (4 O) 2.61 28.6 23.6 23.4 24.4 0.88", "O 95 (Ga3) 3.02 5.07 4.08 3.74 4.26 0.48", "In 10 (6 O, was 5 O) 3.04 223 -345 -344 -364 0.46", "O 112 (InGa2) 3.10 6.75 6.32 5.91 6.52 0.45", "O 115 (Ga3) 3.14 5.74 4.87 4.58 5.01 0.53", "O 85 (InGaZn) 3.20 5.86 5.59 5.15 5.77 0.75", "O 160 (In2Ga) 3.50 6.14 6.12 5.63 6.40 0.16", "O 94 (InGaZn) 3.58 4.99 4.76 4.36 5.00 0.41", "O 158 (InGaZn) 3.58 5.45 5.92 5.54 6.13 0.48", "O 137 (Ga2Zn) 3.68 5.62 5.37 4.98 5.58 0.51", "Ga 35 (4 O) 3.74 21.1 27.1 27.2 27.8 0.18", "O 103 (InGa2) 3.85 3.71 2.77 2.51 2.90 0.57", "Zn 71 (4 O) 3.86 -16.9 -14.9 -15.1 -15.5 0.80", "O 104 (InGaZn, was InGaZn2) 3.99 1.74 5.17 4.75 5.39 0.56"]}, "run_times": ["r²SCAN ground state, with core levels and field gradients, in VASP, 2 runs (173 to 174 atoms): 733 to 758 s each on 16 vCPUs (AMD EPYC, Intel Xeon).", "LAK ground state, with core levels and field gradients, in VASP (173 atoms): 705 s on 16 vCPUs (Intel Xeon).", "HSE06 ground state, with core levels and field gradients, in VASP (173 atoms): 3,032 s on 16 vCPUs (AMD EPYC)."]}